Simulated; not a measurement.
{"step": "CH2NH2* → CH2NH* + H*", "face": "Mo(111)", "about": "Part of a network of reactions for the thermal atomic layer deposition of Mo on itself. The slab was cut from the crystal at rev-vdW-DF2's lattice (a = 3.149 Å), and is 9.7 Å thick, with its lowest 50% of atoms held. In rev-vdW-DF2 its surface energy is 8% above that of the lowest face that was tried, (110). In rev-vdW-DF2's tests of this slab with Cl, CO and an adatom, a finer k-mesh than the energies' moved an energy of adsorption by up to 0.03 eV (1.5%), a wider cell (where the site was the same) by 0.010 eV (0.6%), and more held layers by 0.06 eV (3.7%), where the percentages are of those energies' mean size.", "method": "Plane-wave PAW DFT in our DFT code. rev-vdW-DF2 made the structures and vibrations, from starts that learned potentials proposed, and r²SCAN+rVV10, optB88-vdW and RPBE are single points on those structures. optB88-vdW is close kin to rev-vdW-DF2, so their agreement shows little, and RPBE has no dispersion, so it binds large fragments too weakly. A star marks what is adsorbed. Each fragment is alone in its cell on a clean face, where a film that grows is crowded and rough. Energies are electronic, with no zero-point energy unless they say so. The slab is Mo84, with its lowest 42 atoms held, in a cell of 1.20 nm² by 25 Å, with a dipole correction. Its k-mesh is 2×2 shifted for structures and 3×3 shifted for energies, which are extrapolated from a Gaussian smearing of 0.2 eV. Each energy had a search for lower electronic states. rev-vdW-DF2's also tested for a magnet, and the other methods have spin only where it found one. Wavenumbers are with the slab held still, so by the reduced mass the stretch of a bond to one of its atoms is too low, by up to about half where that atom is much the lighter. Reactants and products are each at their lowest found, and apart, from runs that aren't among those timed here. Atoms count as bonded within 1.22 times the sum of their covalent radii plus 0.1 Å, and hollows of different stacking aren't told apart.", "search": "The learned potential PET-MAD began 18 scans and 40 guesses with the bonds half made, and refined the lowest, which it also tried at 24 other places. Another learned potential climbed from 32 copies of the lowest tops. DFT tried 3 of the lowest paths, and a lower one may exist. Moves between sites and conformers are taken to be faster than the step. One calculator jumped between all these structures, which is the likely cause of any warning on its trajectory's energy.", "known_errors": ["Against 15 barriers of small molecules on Ru, Rh, Ir and NiAl, derived from measurements (three are those of functionals that match molecular beams, one of them RPBE), the mean absolute error was 0.41 eV (46% of the mean size) in rev-vdW-DF2, 0.50 (55%) in r²SCAN+rVV10, 0.35 (39%) in optB88-vdW and 0.16 (18%) in RPBE. On average rev-vdW-DF2 put the 7 from the gas 0.56 eV (77%) too low, the 5 splittings on the surface 0.29 eV (31%) too low and the 3 recombinations 0.28 eV (22%) too high. In rev-vdW-DF2, 29 differences between them of over 0.2 eV (0.87 on average) were 58% off, and 86% had the right sign. So rev-vdW-DF2 missed our pass mark (0.2 eV and 25%, with differences under 50% off and 85% right in sign). RPBE met it. Trends between faces are barely tested. No measured case had a halogen, a precursor or a large ligand, or was on Mo or a silicide.", "A random 162 steps were searched again on PET-MAD alone, about three times as hard and from another seed. In rev-vdW-DF2 its top was over 0.1 eV lower (about 14% of a typical barrier) in 24, and that much higher in 11. Only 10 of the lower ones were converged saddles that lead to the products, and those were at most 0.5 eV lower.", "As a test of the program alone, VASP made r²SCAN+rVV10 single points on the same structures for 1099 steps of smaller fragments without spin. Its barriers differed from our DFT code's by a mean 0.004 eV (0.6% of their mean size), and by at most 0.03."], "outcome": "The top is a saddle that was converged on DFT's forces, with a negative curvature along its mode. DFT relaxations from its two sides gave the structures before and after it. Those could stop at 0.05 eV/Å, so either may be a shelf and no true minimum.", "top_above_the_reactants_eV": {"rev-vdW-DF2": 0.87, "r²SCAN+rVV10": 0.94, "optB88-vdW": 0.94, "RPBE": 0.95, "range": "0.08 eV, 9% of their mean size (0.07 eV without RPBE)"}, "reaction_energy_eV": {"rev-vdW-DF2": -0.59, "r²SCAN+rVV10": -0.63, "optB88-vdW": -0.59, "RPBE": -0.53, "range": "0.10 eV, 17% of their mean size (0.04 eV without RPBE)", "signs": "agree"}, "rates": {"about": "By transition-state theory, at kT/h over the highest in free energy of the top and the two sides, with no tunnelling, diffusion or count of equivalent paths. Where two fragments meet, a constant is per site, and is to be multiplied by both coverages. The adsorbate's atoms vibrate harmonically on a rigid slab, with imaginary modes and those under 50 cm⁻¹ raised to that, which understates the entropy of what is loosely bound.", "°C": [200, 300, 400], "forward": {"rev-vdW-DF2_zero_point_change_to_the_top_eV": -0.24, "rev-vdW-DF2_prefactor_over_the_top_at_300_°C_per_s": "7.4e+12", "log10_rate_constant_per_s": {"rev-vdW-DF2": [6.1, 7.3, 8.2], "r²SCAN+rVV10": [5.3, 6.7, 7.7], "optB88-vdW": [5.4, 6.8, 7.7], "RPBE": [5.3, 6.7, 7.7], "range": [0.8, 0.6, 0.5], "range_without_RPBE": [0.8, 0.6, 0.5]}}, "backward": {"rev-vdW-DF2_zero_point_change_to_the_top_eV": -0.08, "rev-vdW-DF2_prefactor_over_the_top_at_300_°C_per_s": "9.1e+12", "log10_rate_constant_per_s": {"rev-vdW-DF2": [-1.8, 0.9, 2.7], "r²SCAN+rVV10": [-3.0, -0.1, 1.8], "optB88-vdW": [-2.4, 0.3, 2.2], "RPBE": [-1.9, 0.7, 2.6], "range": [1.2, 1.0, 0.9], "range_without_RPBE": [1.2, 1.0, 0.9]}}}, "in_rev-vdW-DF2": {"apart": {"CH2NH2*": "C to 2 Mo; N to 1 Mo", "CH2NH*": "C to 2 Mo; N to 2 Mo", "H*": "H to 2 Mo"}, "along_the_path": {"before": {"eV_against_the_top_on_the_structures_mesh": -0.86, "parting_N4–H6_Å": 1.03, "bonded": "C to 2 Mo; N to 1 Mo"}, "top": {"eV_against_the_top_on_the_structures_mesh": 0.0, "parting_N4–H6_Å": 1.49, "bonded": "C to 2 Mo; H to 1 Mo (×2); N to 1 Mo"}, "after": {"eV_against_the_top_on_the_structures_mesh": -1.51, "parting_N4–H6_Å": 3.8, "bonded": "C to 2 Mo; N to 2 Mo; H to 2 Mo"}}, "at_the_top": {"bonds_to_the_slab_Å": {"C1–Mo(s)": [2.29, 2.5], "H2–Mo(s)": [2.11], "N4–Mo(s)": [2.08], "H6–Mo(s)": [2.0]}, "own_bonds_Å": {"C1–H2": 1.15, "C1–H3": 1.11, "C1–N4": 1.45, "N4–H5": 1.03}, "bader_charge_e": -0.84, "bader_charges_e": {"C1": -0.02, "H2": -0.08, "H3": 0.01, "N4": -1.08, "H5": 0.36, "H6": -0.03}, "work_function_eV": {"clean": 4.27, "with_it": 3.97}, "d_band_centre_of_the_bonded_atoms_when_clean_eV": -0.13, "largest_move_of_a_slab_atom_Å": 0.1, "wavenumbers_cm-1": "1276i 142 204 224 382 442 462 526 733 986 1039 1062 1144 1266 1347 2442 2888 3342", "structure_Å": "C1 0.00 0.00 1.50; H2 0.41 -1.00 1.88; H3 -0.89 0.16 2.14; N4 0.97 1.05 1.70; H5 1.42 1.12 2.62; H6 2.09 0.81 0.74; Mo(s) -0.69 0.38 -0.65; Mo(s) 0.20 -2.03 0.05; Mo(s) 1.02 2.37 0.10"}}, "run_times": ["a search for a fragment's poses with the learned potential PET-MAD (90 atoms): 140 s on 16 vCPUs (AMD EPYC).", "a search for a step's saddles with the learned potential PET-MAD (90 atoms): 473 s on 16 vCPUs (AMD EPYC).", "rev-vdW-DF2 search for a saddle and its ends in our DFT code, with the learned potential PET-MAD choosing the steps (90 atoms): 2,837 s on 16 vCPUs (Intel Xeon).", "rev-vdW-DF2 relaxation of a slab in our DFT code (84 atoms): 71 s on 16 vCPUs (Intel Xeon).", "rev-vdW-DF2 single point on a slab in our DFT code, with a search for lower electronic states, 3 runs (84 to 90 atoms): 55 to 929 s each on 16 vCPUs (AMD EPYC, Intel Xeon).", "r²SCAN+rVV10 single point on a slab in our DFT code, with a search for lower electronic states, 2 runs (84 to 90 atoms): 183 to 702 s each on 16 vCPUs (AMD EPYC, Intel Xeon).", "optB88-vdW single point on a slab in our DFT code, with a search for lower electronic states, 2 runs (84 to 90 atoms): 81 to 82 s each on 16 vCPUs (AMD EPYC, Intel Xeon).", "RPBE single point on a slab in our DFT code, with a search for lower electronic states, 2 runs (84 to 90 atoms): 96 to 168 s each on 16 vCPUs (AMD EPYC, Intel Xeon).", "searches for saddles and their ends with a learned potential, and not DFT (90 atoms): 20 s on one shared H100.", "rev-vdW-DF2 force constants of an adsorbate by finite differences in our DFT code (90 atoms): 3,127 s on 16 vCPUs (Intel Xeon)."]}